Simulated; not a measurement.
{"formula": "Sr2Fe2OSe2F2", "space_group": "I4/mmm", "property": "electronic permittivity and Born charges", "method": {"name": "HSE06 perturbation theory, with the ions held, on the structure from r²SCAN, in its magnetic order and averaged over that order's domains", "program": "dft", "known_error": "In our tests of HSE06 on 15 magnetic insulators, beside four in which it gave no value or didn't finish, the electronic permittivity was typically 6% from the measured one, and no crystal's mean error was much over 10%, except in two compounds of Eu, whose values were 20 and 51% too high."}, "notes": ["The indices and the reflectance, at normal incidence, hold well below the gap and above the vibrations, and the polarisability is by Clausius and Mossotti's relation. A single permittivity is a mean over directions, and the single index and the reflectance follow from the mean electronic permittivity. The principal indices are listed lowest first, and the birefringence is their spread.", "Tensors have x along a and y in the plane of a and b, and a Born tensor is that of the atom at its site's listed position, with a row for each direction of the field.", "The structure's stability wasn't tested in HSE06.", "The remaining notes are on the crystal's structure and ground state.", "r²SCAN can choose the wrong magnetic order, or give one to a crystal that really has none.", "r²SCAN puts the magnetic metals Cr, Fe and Co too low in energy beside many of their compounds, so this crystal's energy above the hull may be too high."], "caution": "Some of these results are doubtful; see the notes after them.", "structure": {"cell": {"a": 4.069, "c": 18.755}, "sites": [["Sr", "4e", 0, 0, 0.1746], ["Fe", "4c", 0, 0.5, 0], ["O", "2a", 0, 0, 0], ["Se", "4e", 0, 0, 0.4042], ["F", "4d", 0, 0.5, 0.25]], "relaxed_in": "r²SCAN", "starting_structure": "a calculated one from the Materials Project"}, "values": {"electronic_permittivity": 4.67, "refractive_index": 2.16, "principal_refractive_indices": [1.99, 2.243, 2.243], "birefringence": 0.252, "reflectance_below_the_gap": 0.135, "electronic_polarisability_Å3_per_formula_unit": 20.4, "electronic_permittivity_tensor": [[5.03, 0, 0], [0, 5.03, 0], [0, 0, 3.96]], "born_charges_e": [{"site": "Sr", "mean": 2.77, "tensor": [[2.58, 0, 0], [0, 2.58, 0], [0, 0, 3.16]]}, {"site": "Fe", "mean": 2.11, "tensor": [[2.6, 0, 0], [0, 2.66, 0], [0, 0, 1.08]]}, {"site": "O", "mean": -2.69, "tensor": [[-3.51, 0, 0], [0, -3.51, 0], [0, 0, -1.05]]}, {"site": "Se", "mean": -1.91, "tensor": [[-2.13, 0, 0], [0, -2.13, 0], [0, 0, -1.49]]}, {"site": "F", "mean": -1.62, "tensor": [[-1.32, 0, 0], [0, -1.32, 0], [0, 0, -2.23]]}]}, "ground_state": {"method": "r²SCAN", "program": "dft", "energy_above_hull_meV_per_atom": 26, "magnetic_order": "antiferromagnetic"}, "notes_on_the_results": {"notes": ["Where the gap without exact exchange is narrow or closed, as it is here, HSE06's electronic permittivity can be far off.", "The remaining notes are on the crystal's structure and ground state.", "Without a U, the gap in r²SCAN of a compound with moments on an open d shell can be several times too narrow."]}, "run_times": {"this_property": ["HSE06 single point (36 atoms, 18 k-points, spin-polarised): 2.1 min on 16 vCPUs (AMD EPYC).", "HSE06 DFPT permittivity and Born charges with their ground state (36 atoms, 18 k-points, further k-points of its own for the field's response, spin-polarised): 29 min on 32 vCPUs (AMD EPYC).", "Together these used 16 vCPU-hours."]}}